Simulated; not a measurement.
{"formula": "Na8CmSi6O18", "space_group": "R-3m", "property": "magnetic ground state among collinear orders", "method": {"name": "r²SCAN", "program": "dft", "known_error": "On compounds of Ce, Yb and the actinides in our tests, it told rightly whether a magnet has a net moment or is an antiferromagnet in 29 of 41, and gave moments to 30 of 43 that have no magnetic order."}, "notes": ["The moments are spins alone, and a site's is that within a sphere whose radius is about 0.4 of its atom's shortest bond.", "The values with spin–orbit coupling rest on a further run, with no atom moved and the spins started along c. All the others leave it out.", "Nearly all the compounds of Cm from which the hull is built are copies of like elements' compounds, so a missing competing phase is likelier than usual.", "A partly filled 5f shell has several states in r²SCAN, and a calculation can end in one that is up to 0.1 eV per atom above the lowest, with another gap and another ranking of the magnetic orders.", "The moments on curium are the spins alone, without the orbital moment, which opposes the spin and is usually as large or larger. The real moments on curium, and their order, may be quite different, or they may vanish.", "r²SCAN puts the filled 5f levels of curium too high and the empty ones too low, so the real gap may be much wider than r²SCAN's, as it was by 1.5 to 2 eV in our tests of three dioxides.", "The ground state's two gaps alone don't show whether spin–orbit coupling has inverted the bands."], "caution": "Some of these results are doubtful; see the notes after them.", "values": {"magnetic_order": "ferromagnetic", "kind_of_order_is_decided_in_this_method": false, "net_moment_μB_per_formula_unit": 6.0, "magnetisation_T": 0.17, "site_moments_μB": {"Cm": 5.7}, "with_spin_orbit": {"sizes_of_spin_moments_μB": {"Cm": 5.44}, "net_spin_moment_μB_per_formula_unit": 5.81}, "without_it_on_the_same_k_points": {"sizes_of_spin_moments_μB": {"Cm": 5.7}, "net_spin_moment_μB_per_formula_unit": 6.0}, "list_of_orders": [{"order": "spins opposed in 1/3 of the Cm–Cm pairs at 7.50 Å", "energy_meV_per_magnetic_atom": -0.3}, {"order": "spins opposed in 2/3 of the Cm–Cm pairs at 7.50 Å", "energy_meV_per_magnetic_atom": -0.3}, {"order": "spins opposed in all of the Cm–Cm pairs at 7.50 Å", "energy_meV_per_magnetic_atom": -0.1}, {"order": "parallel spins", "energy_meV_per_magnetic_atom": 0}]}, "structure": {"cell": {"a": 10.498, "c": 13.254}, "sites": [["Na", "6c", 0, 0, 0.2494], ["Na", "9d", 0.5, 0, 0.5], ["Na", "9e", 0.5, 0, 0], ["Cm", "3a", 0, 0, 0], ["Si", "18h", 0.149, 0.851, 0.5674], ["O", "18g", 0.2505, 0, 0.5], ["O", "18h", 0.0954, 0.9046, 0.1048], ["O", "18h", 0.1127, 0.8873, 0.6759]], "relaxed_in": "r²SCAN", "starting_structure": "a guess, made by putting other elements into another crystal's structure, with its cell estimated from like compounds, by learned potentials and a fit to DFT's volumes"}, "ground_state": {"method": "r²SCAN", "program": "dft", "energy_above_hull_meV_per_atom": 27}, "notes_on_the_results": {"notes": ["By their coarse meshes of k-points, the list's energies can be several meV off.", "The magnetic order is undecided, since the lowest states are too close to rank with confidence. One of them has opposed spins and no net moment, and the values are for another. The spins lie 7.5 Å or more apart and hardly couple, so they would be paramagnetic at all but the lowest temperatures.", "No state is clearly lower than this one, of those found from four collinear starts. The list's distances and energies, per Cm, are from rougher runs with fewer k-points, on the structure relaxed from parallel spins. With the two compared states relaxed and with the full k-points, the lowest of them lies 0.2 meV per Cm below this state, which is too little to count. The gap depends on the order: in r²SCAN and on the same k-points, another state, with opposed spins and no net moment, has a gap that is 0.09 eV wider."]}}